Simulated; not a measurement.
{"formula": "Y3NiAl5", "space_group": "P-62m", "property": "relaxed structure and formation energy", "method": {"name": "r²SCAN", "program": "dft", "known_error": "On alloys and other crystals with few anions or none in our tests, it missed measured formation enthalpies by 0.05 eV per atom and volumes by 1.5% on average. Its competing phases and elements may have used one too. Put on one zero, their energies agreed within 0.13 meV per atom in nine of ten, but about one magnetic run in fifty ended in another state."}, "notes": ["A learned potential took the relaxation's first steps, and DFT finished it. No distortion of lower symmetry was looked for, except any that an order of spins or orbitals brings, so the crystal may be unstable against one.", "The hull is built from a list of measured and predicted phases of these elements, in the same method. Most of those were relaxed by a learned potential and then loosely by DFT, which in a few left the potential's cell as it was.", "In our tests the cohesive energies of 22 transition metals missed by 0.4 eV per atom on average, and a compound carries its elements' errors in proportion.", "The states at the Fermi level are averaged over about 0.1 eV.", "A label such as Al1 counts that element's sites, in the structure's order.", "The formation energy is relative to hcp Y (ferromagnetic in r²SCAN, unlike the real metal; the moments lower it by about 40 meV per atom), ferromagnetic fcc Ni and fcc Al.", "Our list of phases has no other structure of this formula, so none was compared."], "values": {"formation_energy_eV_per_atom": -0.599, "energy_above_hull_meV_per_atom": 4, "cohesive_energy_eV_per_atom": 4.49, "band_gap_eV": 0.0, "states_at_fermi_level_per_eV_per_atom": 0.28, "unenhanced_sommerfeld_coefficient_mJ_per_K2_per_mol_of_atoms": 0.67, "density_g_per_cm3": 4.24, "volume_Å3_per_atom": 20.03, "magnetic_order": "none", "dimensions_of_bonding": 3, "is_polar": false, "nearest_neighbours_Å": {"Ni–Al": 2.67, "Al–Al": 2.76, "Y–Ni": 2.8}, "neighbours": {"Y": "1 Ni at 2.80 Å, 10 Al (4 at 3.02, 4 at 3.25 and 2 at 3.35 Å) and 4 Y at 3.67 Å", "Ni": "6 Al at 2.67 Å and 3 Y at 2.80 Å", "Al1": "3 Al at 2.76 Å and 6 Y at 3.02 Å", "Al2": "2 Ni at 2.67 Å, 4 Al at 2.76 Å and 6 Y (4 at 3.25 and 2 at 3.35 Å)"}, "lowest_mixture_of_other_formulas": [{"formula": "YNiAl2", "space_group": "Cmcm", "share_of_atoms": 0.444, "formation_energy_eV_per_atom": -0.681, "structure_is_from": "the Materials Project"}, {"formula": "YAl2", "space_group": "Fd-3m", "share_of_atoms": 0.333, "formation_energy_eV_per_atom": -0.581, "structure_is_from": "the Materials Project"}, {"formula": "YAl", "space_group": "Pbcm", "share_of_atoms": 0.222, "formation_energy_eV_per_atom": -0.479, "structure_is_by_analogy": true}], "energy_above_that_mixture_meV_per_atom": 4}, "structure": {"cell": {"a": 6.96, "c": 4.297}, "sites": [["Y", "3f", 0.4025, 0, 0], ["Ni", "1a", 0, 0, 0], ["Al", "2d", "1/3", "2/3", 0.5], ["Al", "3g", 0.7712, 0, 0.5]], "relaxed_in": "r²SCAN", "before_relaxation": {"source": "a calculated one from the Open Quantum Materials Database", "space_group": "P-62m", "cell": {"a": 6.963, "c": 4.297}, "sites": [["Y", "3f", 0.4049, 0, 0], ["Ni", "1a", 0, 0, 0], ["Al", "2d", "1/3", "2/3", 0.5], ["Al", "3g", 0.7704, 0, 0.5]]}}, "notes_on_the_results": {"notes": ["The relaxed crystal is itself among the listed phases, one from OQMD.", "No lower state came from starting with parallel spins.", "Its electrons could fill whole bands, but these overlap the next by at least 0.88 eV."]}, "run_times": {"relaxation_and_ground_state": ["The learned potential PET-OMat, first guess at the structure, which DFT may not use (9 atoms): 8 s on 4 vCPUs (Intel Xeon).", "r²SCAN single point, 5 runs (9 atoms): from 9 s (200 k-points, light settings) to 18 s (200 k-points, spin-polarised, light settings) on 4 vCPUs (AMD EPYC), summing to 74 s.", "r²SCAN relaxation (9 atoms, 243 k-points, 5 steps): 23 s on 4 vCPUs (AMD EPYC).", "r²SCAN single point with band energies (9 atoms, 324 k-points, bands at 130 k-points): 10 s on 16 vCPUs (AMD EPYC).", "Together these used 9.7 vCPU-minutes."]}}